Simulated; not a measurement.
{"formula": "Ti5Ru4Ir", "space_group": "P4/mmm", "property": "electric field gradients and quadrupole couplings", "method": {"name": "r²SCAN", "program": "dft", "known_error": "These runs use the DFT code's usual PAW data, as the ground state did."}, "notes": ["The gradients are for atoms at rest. Vzz is the tensor's principal value of largest size. A coupling is the size of eQVzz/h, for the isotope's tabulated quadrupole moment Q (Stone, IAEA, INDC(NDS)-0833, 2021). A site's number counts its element's sites in the structure's order.", "Spin–orbit coupling is left out, which can move the gradients at and beside Ir. In our tests it moved some heavy elements' by next to nothing, and Bi's in Bi₂Se₃ by over half.", "The gradients are those of the magnetic state, whose order, uneven filling of the orbitals or slight distortion can give a site a gradient or an asymmetry that the structure's symmetry forbids. Where it makes a site's atoms differ, the largest is given. An NQR line leaves out the hyperfine field of that order, which would split it."], "caution": "The crystal's structure or ground state is in some doubt; see the notes after the results.", "values": {"sites": {"Ti1": {"Vzz_1e21_V_per_m2": null}, "Ti2": {"Vzz_1e21_V_per_m2": -0.2, "asymmetry": 0.0, "isotope": "49Ti", "quadrupole_coupling_size_MHz": 1.17, "highest_NQR_line_MHz": 0.251}, "Ti3": {"Vzz_1e21_V_per_m2": 0.53, "asymmetry": 0.0, "isotope": "49Ti", "quadrupole_coupling_size_MHz": 3.18, "highest_NQR_line_MHz": 0.68}, "Ru1": {"Vzz_1e21_V_per_m2": null}, "Ru2": {"Vzz_1e21_V_per_m2": 1.23, "asymmetry": 0.0, "isotope": "101Ru", "quadrupole_coupling_size_MHz": 13.7, "highest_NQR_line_MHz": 4.11}, "Ir": {"Vzz_1e21_V_per_m2": -12.1, "asymmetry": 0.0, "Vzz_axis": "along c", "isotope": "191Ir", "quadrupole_coupling_size_MHz": 239, "highest_NQR_line_MHz": 120}}}, "structure": {"cell": {"a": 3.075, "c": 15.322}, "sites": [["Ti", "1a", 0, 0, 0], ["Ti", "2g", 0, 0, 0.1986], ["Ti", "2g", 0, 0, 0.3969], ["Ru", "2h", 0.5, 0.5, 0.1], ["Ru", "2h", 0.5, 0.5, 0.3], ["Ir", "1d", 0.5, 0.5, 0.5]], "relaxed_in": "r²SCAN", "starting_structure": "a calculated one from the Alexandria database"}, "ground_state": {"method": "r²SCAN", "program": "dft", "energy_above_hull_meV_per_atom": 15, "magnetic_order": "ferromagnetic", "kind_of_order_is_decided_in_this_method": false}, "notes_on_the_results": {"notes": ["In 10²¹ V/m², Vzz comes out as −0.15 (asymmetry 0.00) at Ti1 and +0.18 (asymmetry 0.00) at Ru1. That isn't given as a value, since it changes much with the k-points.", "By Löwdin's projections in the DFT code, Ir's d orbitals hold 8.00 electrons, and dxy + dx²−y² − (dxz + dyz)/2 − dz² is +0.02, with z along the axis of Vzz. These counts move charge from anions to cations, so they compare only between sites with like neighbours, and to about 0.03 electron. A positive imbalance makes Vzz more positive, but uneven p orbitals, which aren't counted, often outweigh it.", "The gradient at Ir is less sure than the known error says.", "At Ti2, Ti3 and Ru2, a coarser mesh of k-points may change the gradient by up to a quarter, or by 0.04 × 10²¹ V/m² where it is small.", "The remaining notes are on the crystal's structure and ground state.", "The magnetic order is undecided, since the lowest states are too close to rank with confidence. DFT often gives a metal weak moments that the real one lacks, so this one's may not be real.", "The moments vanish in a run with spin–orbit coupling, so the magnetic order that is given may exist only without it."]}, "run_times": {"this_property": ["r²SCAN single point with electric field gradients (10 atoms, 2,888 k-points, spin-polarised): 1.9 min on 16 vCPUs (Intel Xeon).", "r²SCAN single point with electric field gradients on a coarser k-mesh as a check (10 atoms, 1,350 k-points, spin-polarised): 21 min on 4 vCPUs (Intel Xeon).", "r²SCAN single point (10 atoms, 676 k-points, spin-polarised): 28 s on 16 vCPUs (AMD EPYC).", "Together these used 2.0 vCPU-hours."]}}